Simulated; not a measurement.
{"formula": "Mg2Si2As3P", "space_group": "C2", "property": "point defect", "of": {"defect": "Al on Mg's site"}, "method": {"name": "HSE06 supercell at one k-point, with the atoms held where r²SCAN left them after a search in PBEsol, and corrected for its size", "program": "VASP 6.6.1, with our DFT code for the band gap and the permittivities, and pydefect 0.10.1 for the correction"}, "notes": ["Charges from +1 to −1 were calculated, in a supercell of 48 atoms whose images lie 10.7 Å apart. There, at one mean-value k-point, away from Γ, VASP relaxed eleven defect structures with PBEsol, and then, with r²SCAN, the best at each charge that the defect held. A relaxation stops, often at its first step in the second functional, once it is predicted to gain under 4 meV more in the first or 8 meV in the second, and that gain is counted. One that runs out of steps may have up to 50 meV left. The size correction (after Kumagai and Oba) uses a static permittivity of 10.6 to 10.9 by axis.", "Only the nearest neighbours are listed, so longer bonds may be left out.", "A shallow level's depth isn't the hybrid's own, since the model takes its mass and permittivity from the study in r²SCAN.", "The remaining notes are on the crystal's structure and ground state.", "The gap in r²SCAN is typically 20 to 30% too narrow, by our tests."], "caution": "Some of these results are doubtful; see the notes after them.", "structure": {"cell": {"a": 12.021, "b": 5.885, "c": 5.848, "beta": 118.53}, "sites": [["Mg", "4c", 0.1212, 0, 0.8647], ["Si", "4c", 0.123, 0.4879, 0.3784], ["As", "2a", 0, 0.7034, 0], ["As", "4c", 0.2501, 0.7409, 0.7149], ["P", "2b", 0, 0.2853, 0.5]], "relaxed_in": "r²SCAN", "starting_structure": "a calculated one from the Open Quantum Materials Database"}, "values": {"host_band_gap_eV": 1.84, "stable_charges": [1, 0], "transition_levels": [{"charges": "+1/0", "above_valence_band_eV": 1.79, "below_conduction_band_eV": 0.04, "kind": "shallow donor"}]}, "ground_state": {"method": "r²SCAN", "program": "our DFT code", "energy_above_hull_meV_per_atom": 2, "magnetic_order": "none"}, "notes_on_the_results": {"notes": ["VASP then ran HSE06 on two of the defect's structures and on the perfect cell, with the atoms held. Those are the states that were stable in r²SCAN or might become so, and the hybrid hasn't tested any other charge. The valence-band top is the perfect cell's highest level, moved by r²SCAN's step from its k-point to the true top, and the gap of 1.8 eV is HSE06's by our DFT code.", "As the Fermi level rises through the gap, the defect's charge goes from +1 to 0. (+1/0) is shallow: no deeper state of its electron was found, and a hydrogen-like model with a calculated band mass of 0.35 free-electron masses binds it by roughly 0.042 eV. No negative state was found to be stable in the gap.", "Counting from the valence-band top, the study from r²SCAN's energies, in the same gap, has (+1/0) shallow, about 0.042 eV from the conduction-band bottom by a hydrogen-like model.", "At a charge of +1, it has 1 P at 2.45 Å and 3 As at 2.51 to 2.53 Å, where Mg had 1 P at 2.55 Å and 3 As at 2.61 Å.", "In HSE06 some of the charge is in a band at a charge of 0, so that state is left out.", "At a charge of −1 the extra electrons spread widely from each of the search's usual starting structures that settled in PBEsol, whose conduction band lies too low. So four distorted starting structures were relaxed again at a k-point where that band lies 0.34 eV higher. The lowest structure that kept those electrons localised was relaxed in r²SCAN at the usual k-point, and kept them there too.", "These further numbers aren't settled. A state at a charge of 0 isn't counted, since some of the charge is in a band. If it is counted, then by HSE06's own states, at +1 and 0, (+1/0) lies 0.19 eV inside the conduction band. The energy of so spread an electron depends on the cell. At its one k-point, the perfect crystal's lowest empty level lies 0.62 eV above the conduction-band bottom, and the electron gains up to 0.12 eV by exchange with itself."], "on_the_method": {"known_error": "Twenty donors' levels were 0.13 eV from measured ones on average, but the eight deeper than 0.1 eV were 0.3 off and the worst 1.2."}}, "run_times": {"this_property": ["Our DFT code, r²SCAN single point (8 atoms, 60 k-points): 12 s on 4 vCPUs (Intel Xeon Platinum 8259CL).", "Our DFT code, HSE06 single point with band energies (8 atoms, 60 k-points, bands at 4 k-points): 65 s on 16 vCPUs (AMD EPYC).", "Our DFT code, r²SCAN single point with band energies (8 atoms, 5×5×5 k-mesh, bands at 4 k-points): 11 s on 4 vCPUs (AMD EPYC).", "Our DFT code, r²SCAN DFPT Γ-point phonons, permittivity and Born charges with their ground state (8 atoms, 75 k-points, further k-points of its own for the field's response): 75 s on 4 vCPUs (Intel Xeon 6975P-C).", "pydefect, finite-size charge corrections, 12 runs: 2 s each on 4 vCPUs, summing to 24 s.", "Its runs, timed or not, include those on the perfect crystal, and the semilocal search for the defect's structures."]}}